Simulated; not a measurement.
{"series": "NiSi(010) | 4 atomic planes of Ti(0001) | another conductor", "what_changes": "that conductor, and with it the match of the lattices", "about": "These values are gathered from the members' own records, and the series may have further members that aren't given here. A pair of members is compared in the methods that have both. The methods disagree on it if two put it in opposite orders, each by more than any stated margin, and it's otherwise too close to tell if one is within that margin. Signs are counted likewise. A percentage is null where the mean size is within the margin. Agreement between methods doesn't show that they're right.", "quantities": [{"quantity": "the specific resistance at 300 K, in fΩ m²", "methods_and_checks": ["Landauer transmission at zero bias between perfect leads, by plane-wave DFT, with every method on one structure. The value is 1/G − (1/G₁ + 1/G₂)/2, where G₁ and G₂ are the ballistic conductances of the two leads alone. This method missed its lab check. On sharp joins of 27 pairs of elemental metals, the main method differed from the resistances measured in cold, mostly sputtered multilayers by a factor of 1.8 on average, with 16 too high, and several off by over threefold. A magnet counted by a quarter of the sum of its two spins' resistances. Without the 4 pairs that mix most in those samples the mean factor was 1.6. Where two pairs' measurements differ by over 75%, it ordered them rightly 83% of the time. Through a layer of h-BN it was many orders of magnitude under the one measurement, whose transferred sheet may not have been in clean contact. We found no usable measurement for a conducting liner, a residue or a compound's join."], "members": [{"member": "NiSi(010)", "note": "1:4:1 cells of NiSi:Ti:NiSi, with their closest rows 13° apart and strains of up to 3.4%. The Ti is partly rebuilt, with its atoms 0.9 Å from its crystal's sites on average, and up to 1.2 Å. r²SCAN's resistance is with spin, and with moments of up to 0.8 μB at or near the film. Without spin the same structure has 4.08 fΩ m² (26% less). PBEsol and LDA lost those moments, which may be an artefact of r²SCAN, so the value without spin is the one to compare across methods. In PBEsol and LDA: some or all of the moments that the run started with faded. The largest moment between the leads is 0.8 μB in r²SCAN, 0.0 μB in PBEsol and 0.0 μB in LDA.", "r²SCAN": 5.54, "PBEsol": 3.32, "LDA": 3.19}, {"member": "W(110)", "note": "3:12:13 cells of NiSi:Ti:W, with their closest rows 13° and 0° apart and strains of up to 2.9%. The given form has 4 atoms added to the lower NiSi's perfect face. That takes diffusion, so a real interface needn't reach it. r²SCAN's resistance is with spin, and with moments of up to 0.3 μB at or near the film. Without spin the same structure has 6.48 fΩ m² (2% more). PBEsol and LDA lost those moments, which may be an artefact of r²SCAN, so the value without spin is the one to compare across methods. In PBEsol and LDA: some or all of the moments that the run started with faded. The largest moment between the leads is 0.3 μB in r²SCAN, 0.0 μB in PBEsol and 0.0 μB in LDA.", "r²SCAN": 6.38, "PBEsol": 5.34, "LDA": 5.04}], "agreement": {"margin": 0.02, "all methods": {"on_each_member's_sign": {"agree": 2, "disagree": 0}, "on_each_pair's_order": {"agree": 1, "disagree": 0}}, "PBEsol against r²SCAN": {"on_each_member's_sign": {"agree": 2, "disagree": 0}, "on_each_pair's_order": {"agree": 1, "disagree": 0}, "mean_difference": -1.63, "mean_absolute_difference_as_percent_of_the_mean_size": 27.3, "mean_absolute_difference_in_changes_between_members_as_percent_of_their_mean_size": 140.5}, "LDA against r²SCAN": {"on_each_member's_sign": {"agree": 2, "disagree": 0}, "on_each_pair's_order": {"agree": 1, "disagree": 0}, "mean_difference": -1.84, "mean_absolute_difference_as_percent_of_the_mean_size": 31.0, "mean_absolute_difference_in_changes_between_members_as_percent_of_their_mean_size": 120.2}}}, {"quantity": "the work of adhesion (the least, where several interfaces were parted), in J/m²", "methods_and_checks": ["Plane-wave DFT, at 0 K, with the other methods as single points. Works of adhesion missed our lab check, on 12 similar pairs, nearly all with Cu. Clean cells at 0 K differed from the measurements, most of which were made hot, by 99% of their size on average (10 too high)."], "members": [{"member": "NiSi(010)", "note": "1:4:1 cells of NiSi:Ti:NiSi, with their closest rows 13° apart and strains of up to 3.4%. The Ti is partly rebuilt, with its atoms 0.9 Å from its crystal's sites on average, and up to 1.2 Å.", "r²SCAN": 4.53, "PBEsol": 4.71, "RPBE": 3.87}, {"member": "W(110)", "note": "3:12:13 cells of NiSi:Ti:W, with their closest rows 13° and 0° apart and strains of up to 2.9%. The given form has 4 atoms added to the lower NiSi's perfect face. That takes diffusion, so a real interface needn't reach it. ", "r²SCAN": 4.16, "PBEsol": 4.46, "RPBE": 3.59}], "agreement": {"margin": 0.05, "all methods": {"on_each_member's_sign": {"agree": 2, "disagree": 0}, "on_each_pair's_order": {"agree": 1, "disagree": 0}}, "PBEsol against r²SCAN": {"on_each_member's_sign": {"agree": 2, "disagree": 0}, "on_each_pair's_order": {"agree": 1, "disagree": 0}, "mean_difference": 0.24, "mean_absolute_difference_as_percent_of_the_mean_size": 5.5, "mean_absolute_difference_in_changes_between_members_as_percent_of_their_mean_size": 32.4}, "RPBE against r²SCAN": {"on_each_member's_sign": {"agree": 2, "disagree": 0}, "on_each_pair's_order": {"agree": 1, "disagree": 0}, "mean_difference": -0.615, "mean_absolute_difference_as_percent_of_the_mean_size": 14.2, "mean_absolute_difference_in_changes_between_members_as_percent_of_their_mean_size": 24.3}}}]}